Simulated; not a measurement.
{"formula": "C17H13FO2", "space_group": "P-1", "property": "refractive index and optical absorption", "method": {"name": "r²SCAN+rVV10 by independent particles, moved to HSE06's gap, without excitons, local fields, phonons or spin–orbit coupling", "program": "dft", "known_error": "In our tests on three crystals of molecules or rare-gas atoms the refractive index was 6 to 9% too high, partly because their relaxed cells are denser than the measured ones."}, "notes": ["Local fields, which are strong in a molecule or a molecular ion, would lower the index most along its bonds, and can halve the birefringence, though they hardly changed a carbonate's.", "The onsets rest on HSE06's gap, which is too narrow in such crystals, and leave out excitons, which lower a real edge and so take back much of that error, or reverse it. In our two tests, that gap lay 0.3 and 0.4 eV above the measured edge of absorption.", "Coordinates of k are in the reciprocal axes of the conventional cell.", "The remaining notes are on the crystal's structure and ground state.", "In a crystal of molecules, the gap in r²SCAN+rVV10 was typically 35 to 45% narrower than by G₀W₀ in our tests."], "structure": {"cell": {"a": 6.564, "b": 7.825, "c": 12.097, "alpha": 84.03, "beta": 80.85, "gamma": 81.72}, "sites": [["C", "2i", 0.0132, 0.4885, 0.2787], ["C", "2i", 0.0428, 0.7501, 0.8361], ["C", "2i", 0.0805, 0.7153, 0.3888], ["C", "2i", 0.0865, 0.3753, 0.1913], ["C", "2i", 0.0889, 0.747, 0.9454], ["C", "2i", 0.1149, 0.8776, 0.7555], ["C", "2i", 0.1189, 0.2799, 0.5528], ["C", "2i", 0.149, 0.604, 0.3019], ["C", "2i", 0.1885, 0.5039, 0.6591], ["C", "2i", 0.2065, 0.8654, 0.9739], ["C", "2i", 0.2298, -0.0012, 0.783], ["C", "2i", 0.254, 0.3895, 0.5776], ["C", "2i", 0.2742, 0.9889, 0.8916], ["C", "2i", 0.2818, 0.3832, 0.1301], ["C", "2i", 0.3479, 0.6072, 0.2373], ["C", "2i", 0.3638, 0.1707, 0.4002], ["C", "2i", 0.412, 0.4993, 0.1526], ["H", "2i", 0.0327, 0.6501, 1.0093], ["H", "2i", 0.0762, 0.8836, 0.6712], ["H", "2i", 0.1444, 0.8999, 0.4643], ["H", "2i", 0.2421, 0.8637, 0.0584], ["H", "2i", 0.2817, 0.1014, 0.7224], ["H", "2i", 0.2956, 0.586, 0.6779], ["H", "2i", 0.3365, 0.2957, 0.0647], ["H", "2i", 0.3679, 0.3018, 0.36], ["H", "2i", 0.3668, 0.0805, 0.3375], ["H", "2i", 0.4121, 0.3818, 0.5341], ["H", "2i", 0.4477, 0.6962, 0.2552], ["H", "2i", 0.4352, 0.4986, 0.8967], ["H", "2i", 0.4969, 0.1337, 0.4457], ["O", "2i", 0.1721, 0.1598, 0.4747], ["O", "2i", 0.2157, 0.8182, 0.4115], ["F", "2i", 0.3846, 0.1081, 0.918]], "relaxed_in": "r²SCAN+rVV10", "starting_structure": "a measured one from the Crystallography Open Database"}, "values": {"refractive_index_at_long_wavelengths": 1.86, "electronic_permittivity": 3.47, "refractive_index_at_589_nm": 1.95, "refractive_index_at_589_nm_by_polarisation": {"at 52° from b": 1.63, "at 37° from a": 2.06, "at 40° from b": 2.12}, "birefringence_at_long_wavelengths": 0.405, "birefringence_at_589_nm": 0.493, "abbe_number": 12, "onset_of_direct_absorption_at_1_per_μm_eV": 3.38, "onset_above_band_gap_eV": 0.03, "onset_of_direct_absorption_at_10_per_μm_eV": 3.44, "direct_absorption_at_589_nm_per_μm": 0, "efficiency_of_an_ideal_solar_cell_0.5_μm_thick_by_direct_absorption_percent": 1.6}, "ground_state": {"method": "r²SCAN+rVV10", "program": "dft", "energy_above_hull_meV_per_atom": 211, "magnetic_order": "none"}, "notes_on_the_results": {"notes": ["Every transition is moved up by 0.66 eV, which makes the least direct gap 3.38 eV, as in HSE06. The band gap in HSE06 is 3.35 eV, and without phonons nothing is absorbed between the two.", "The transition across r²SCAN+rVV10's least direct gap, at the zone-boundary point k = (0, 0.5, 0.5), is weak: its Kane energy 2|p|²/m is 0.69 eV, as a mean over polarisations. The first transition at that point whose mean Kane energy is 1 eV or more lies 1.10 eV higher. But absorption is strong just above that gap, so the transition across the least direct gap doesn't describe the edge.", "Some polarisation reaches 1 per μm at 3.38 eV, and at 4.51 eV all of them do, a spread of 1.13 eV. The first polarisation lies at 36° from a and the last at 31° from b, 63° apart. In between, the strongest absorption falls back to 0.00 per μm, at 3.90 eV.", "Up to 10 eV, the mean ε₂, smoothed by 0.1 eV, has 5 peaks, of which the lowest in energy and the most prominent are 2.8 at 3.7 eV, 7.1 at 4.6 eV, 4.7 at 5.8 eV and 1.5 at 7.7 eV."]}, "run_times": {"this_property": ["HSE06 single point with band energies (66 atoms, 18 k-points, bands at 7 k-points): 63 s on 32 vCPUs (Intel Xeon).", "r²SCAN+rVV10 single point with independent-particle optics (66 atoms, 32 k-points, 252 bands, k·p interpolation between the k-points): 66 s on 16 vCPUs (Intel Xeon).", "r²SCAN+rVV10 single point with independent-particle optics (66 atoms, 32 k-points, 1 k-point for the optics, 91 empty bands): 25 s on 16 vCPUs (AMD EPYC).", "Together these used 58 vCPU-minutes."]}}